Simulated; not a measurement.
{"material": "amorphous Ga₀.₉Si₀.₁O₁.₅₅ on Si", "family": "amorphous insulators on silicon, germanium and other cubic channels", "design": {"channel": "Si", "host": "Ga", "guest": "Si", "share": 0.1, "nitrogen": 0}, "what": "one cell of amorphous Ga₀.₉Si₀.₁O₁.₅₅", "formula": "Ga44O76Si5", "method": "Quenched from the melt with the learned potential PET-MAD, which also gave the vibrations, and relaxed with its cell in r²SCAN (our DFT code). The gap with vibrations is from one snapshot, so its difference from the gap at rest is noisy. A gap is at Γ. It passes over one filled level for every 20 anions, and up to as many empty ones that are spread over fewer than ten atoms. The optical permittivity is from r²SCAN in VASP.", "check_against_measurements": {"summary": "This method failed its check, against internal photoemission from one group on 12 channels and photoemission from seven groups on silicon. Between channels, a change in the insulator's conduction edge over the channel's valence edge was 0.68 eV off (root mean square), where 0.5 was allowed and predicting no change gives 0.70. A change of insulator was 0.69 eV off for electrons, against 0.64, and 0.87 for holes, against 0.92. Without silica, both were about twice as far off as predicting no change. Against internal photoemission, the conduction edges of insulators other than silica lay 0.5 eV too low on silicon, on average, and 0.5 eV too high on germanium. Barriers for holes were 0.7 eV too high on average, and Al₂O₃'s and HfO₂'s on silicon 0.9 to 2.3 eV too high. Nine of the alloy channels weren't compared, SiGe among them. The channel's gap, which the barrier for electrons subtracts, is unchecked, as are the density, the permittivity and the bonds.", "properties": {}}, "caveats": ["By our own rule, a cell is partly crystallised if its cations' strongest Bragg peak is over half a perfect crystal's. Glassy ones have 0.15 to 0.4 of it, and some lie between.", "The hybrid's gaps of these glasses can miss those of real films by about 2 eV either way. Silica's is 9.9 eV against a measured 8.9 (Afanas'ev and Stesmans, 2000)."], "quench_ps": 15.3, "partly_crystallised": false, "density_g_cm3": 4.521, "optical_permittivity_zz": 3.109, "gap_ev": {"r2scan": 2.651, "hse06": 3.833, "dielectric_dependent_pbe0": 5.306, "dielectric_dependent_pbe0_with_vibrations": 5.077}, "cations": {"Ga": {"anions_around": 4.477, "median_bond_angstrom": 1.889}, "Si": {"anions_around": 4.0, "median_bond_angstrom": 1.634}}, "largest_force_left_ev_angstrom": 0.049, "structure_from_learned_potential": {"lattice_angstrom": [[11.751, 0.0, 0.0], [0.0, 11.751, 0.0], [0.0, 0.0, 11.751]], "sites_fractional": [["O", 0.2516, 0.4959, 0.2267], ["O", 0.4384, 0.4812, 0.814], ["O", 0.2215, 0.1281, 0.9408], ["O", 0.4338, 0.726, 0.0305], ["O", 0.393, 0.7259, 0.8091], ["O", 0.0886, 0.731, 0.5173], ["O", 0.8708, 0.0826, 0.7434], ["Ga", 0.0951, 0.8278, 0.8993], ["O", 0.252, 0.7551, 0.186], ["O", 0.4479, 0.5777, 0.2579], ["O", 0.0299, 0.1315, 0.2367], ["O", 0.4267, 0.1409, 0.4848], ["O", 0.3651, 0.9743, 0.0379], ["O", 0.442, 0.8633, 0.2633], ["Ga", 0.8883, 0.2038, 0.2905], ["O", 0.9775, 0.4765, 0.0133], ["Ga", 0.5512, 0.9854, 0.7655], ["Ga", 0.3741, 0.0078, 0.549], ["Si", 0.8629, 0.5229, 0.9646], ["Ga", 0.2456, 0.0394, 0.7952], ["O", 0.3774, 0.428, 0.4792], ["Ga", 0.8446, 0.541, 0.6643], ["Ga", 0.3872, 0.4738, 0.6546], ["Ga", 0.2831, 0.8796, 0.2977], ["Ga", 0.5105, 0.2519, 0.7793], ["Si", 0.4714, 0.2754, 0.162], ["Ga", 0.1246, 0.1712, 0.5959], ["O", 0.6092, 0.751, 0.607], ["O", 0.0116, 0.0966, 0.5199], ["Ga", 0.6027, 0.5761, 0.2729], ["Ga", 0.7472, 0.1889, 0.7398], ["Ga", 0.6433, 0.9592, 0.0041], ["O", 0.9438, 0.8877, 0.9011], ["O", 0.458, 0.261, 0.299], ["Ga", 0.7355, 0.4293, 0.4142], ["Si", 0.2373, 0.3675, 0.1767], ["Ga", 0.6042, 0.5994, 0.5731], ["O", 0.7088, 0.9098, 0.758], ["O", 0.2351, 0.8916, 0.8674], ["O", 0.7396, 0.8344, 0.0071], ["Ga", 0.1776, 0.8716, 0.5644], ["O", 0.685, 0.517, 0.6765], ["Ga", 0.249, 0.6835, 0.7438], ["O", 0.8337, 0.5131, 0.8281], ["Si", 0.7065, 0.2149, 0.4869], ["O", 0.8546, 0.046, 0.3198], ["Ga", 0.8239, 0.9768, 0.8495], ["O", 0.4767, 0.925, 0.6371], ["O", 0.6591, 0.0916, 0.4596], ["O", 0.9323, 0.8566, 0.1779], ["Ga", 0.5947, 0.8348, 0.246], ["Ga", 0.1189, 0.4434, 0.7151], ["O", 0.5994, 0.1297, 0.7253], ["Ga", 0.9357, 0.0065, 0.6153], ["Ga", 0.3755, 0.1244, 0.9681], ["O", 0.4526, 0.6081, 0.6042], ["O", 0.599, 0.9649, 0.1521], ["O", 0.3341, 0.5393, 0.9998], ["O", 0.0606, 0.7551, 0.0334], ["Ga", 0.9873, 0.9795, 0.2567], ["O", 0.8513, 0.7041, 0.6531], ["O", 0.8528, 0.4649, 0.5156], ["Ga", 0.9005, 0.8041, 0.0351], ["Ga", 0.3425, 0.6345, 0.1378], ["O", 0.6597, 0.3155, 0.8093], ["O", 0.1206, 0.9, 0.2838], ["O", 0.05, 0.6638, 0.3011], ["O", 0.1029, 0.711, 0.7907], ["Ga", 0.4419, 0.0005, 0.1715], ["Ga", 0.0092, 0.7198, 0.6561], ["O", 0.3198, 0.0431, 0.2632], ["O", 0.5808, 0.344, 0.1242], ["O", 0.7506, 0.449, 0.0046], ["O", 0.7875, 0.2305, 0.5955], ["O", 0.2429, 0.0111, 0.636], ["Ga", 0.3368, 0.1675, 0.3522], ["O", 0.0384, 0.8871, 0.6543], ["O", 0.135, 0.3379, 0.095], ["Ga", 0.9848, 0.327, 0.0579], ["O", 0.8215, 0.9234, 0.543], ["Ga", 0.3349, 0.5258, 0.3642], ["O", 0.615, 0.323, 0.493], ["O", 0.8376, 0.6517, 0.0113], ["Ga", 0.7298, 0.3709, 0.1378], ["O", 0.4681, 0.15, 0.1009], ["O", 0.1302, 0.1449, 0.7486], ["O", 0.3562, 0.3374, 0.1089], ["Ga", 0.1189, 0.2297, 0.8819], ["O", 0.4045, 0.07, 0.8143], ["Ga", 0.3846, 0.8523, 0.9435], ["O", 0.8614, 0.2872, 0.1556], ["O", 0.7223, 0.4723, 0.2588], ["Ga", 0.3324, 0.4035, 0.9148], ["O", 0.6381, 0.5587, 0.4287], ["O", 0.7304, 0.0656, 0.9359], ["Ga", 0.6741, 0.4706, 0.8358], ["O", 0.5336, 0.9029, 0.9002], ["O", 0.1888, 0.3718, 0.8432], ["O", 0.2886, 0.7764, 0.6284], ["O", 0.2451, 0.5347, 0.6903], ["O", 0.6092, 0.6013, 0.9139], ["O", 0.9907, 0.3031, 0.3742], ["O", 0.2877, 0.9114, 0.4532], ["O", 0.9772, 0.2396, 0.9332], ["Ga", 0.1089, 0.2066, 0.3487], ["Ga", 0.0888, 0.7669, 0.1927], ["O", 0.004, 0.5448, 0.675], ["Ga", 0.9992, 0.4055, 0.493], ["Ga", 0.448, 0.7672, 0.6478], ["O", 0.4204, 0.272, 0.9063], ["Ga", 0.4618, 0.2959, 0.5012], ["O", 0.2334, 0.2791, 0.283], ["O", 0.104, 0.5086, 0.4543], ["O", 0.4337, 0.3199, 0.6579], ["Ga", 0.6808, 0.6902, 0.0225], ["O", 0.2605, 0.6541, 0.4041], ["O", 0.6822, 0.8434, 0.3681], ["Si", 0.1226, 0.6378, 0.4139], ["Ga", 0.7474, 0.9734, 0.4099], ["Ga", 0.7444, 0.8216, 0.6352], ["O", 0.0772, 0.3299, 0.6124], ["O", 0.2102, 0.1744, 0.4609], ["Ga", 0.4494, 0.613, 0.9108], ["O", 0.7696, 0.2708, 0.3733], ["O", 0.6371, 0.695, 0.175]]}, "structure_after_r2scan": {"lattice_angstrom": [[11.84, 0.118, -0.157], [0.118, 11.72, -0.119], [-0.157, -0.119, 11.715]], "sites_fractional": [["O", 0.2504, 0.4958, 0.2234], ["O", 0.4372, 0.4805, 0.8114], ["O", 0.2233, 0.1336, 0.9391], ["O", 0.4345, 0.7268, 0.03], ["O", 0.3929, 0.7278, 0.8097], ["O", 0.0872, 0.7334, 0.5141], ["O", 0.8659, 0.0829, 0.7505], ["Ga", 0.0923, 0.8276, 0.8972], ["O", 0.2536, 0.7544, 0.1851], ["O", 0.4477, 0.578, 0.2566], ["O", 0.0274, 0.1305, 0.2332], ["O", 0.4227, 0.1406, 0.4868], ["O", 0.3628, 0.9737, 0.0356], ["O", 0.4433, 0.862, 0.2641], ["Ga", 0.8872, 0.2015, 0.2917], ["O", 0.9748, 0.4716, 0.0318], ["Ga", 0.5469, 0.9868, 0.769], ["Ga", 0.3696, 0.0096, 0.5499], ["Si", 0.8642, 0.5189, 0.9731], ["Ga", 0.2391, 0.0384, 0.795], ["O", 0.3785, 0.4293, 0.4746], ["Ga", 0.8483, 0.544, 0.6682], ["Ga", 0.3877, 0.4751, 0.6474], ["Ga", 0.2847, 0.8803, 0.2957], ["Ga", 0.5142, 0.2631, 0.7796], ["Si", 0.4725, 0.271, 0.1661], ["Ga", 0.1218, 0.1688, 0.5919], ["O", 0.6086, 0.7527, 0.6072], ["O", 0.0035, 0.096, 0.5232], ["Ga", 0.602, 0.5758, 0.2732], ["Ga", 0.7437, 0.1896, 0.7403], ["Ga", 0.6443, 0.959, 0.0096], ["O", 0.9393, 0.8833, 0.8989], ["O", 0.4579, 0.2547, 0.3031], ["Ga", 0.7359, 0.4299, 0.414], ["Si", 0.2383, 0.3656, 0.1762], ["Ga", 0.6055, 0.6003, 0.5749], ["O", 0.7046, 0.9125, 0.7595], ["O", 0.2286, 0.8924, 0.866], ["O", 0.7399, 0.8323, 0.0115], ["Ga", 0.1767, 0.8726, 0.5609], ["O", 0.6907, 0.5207, 0.6789], ["Ga", 0.2498, 0.6856, 0.7406], ["O", 0.8407, 0.5113, 0.8338], ["Si", 0.7071, 0.2167, 0.4854], ["O", 0.8564, 0.0439, 0.3198], ["Ga", 0.8192, 0.9781, 0.8538], ["O", 0.4737, 0.9258, 0.6372], ["O", 0.6601, 0.094, 0.454], ["O", 0.936, 0.8566, 0.1748], ["Ga", 0.5954, 0.8345, 0.2496], ["Ga", 0.123, 0.4453, 0.7108], ["O", 0.5963, 0.1314, 0.7345], ["Ga", 0.9354, 0.0095, 0.6227], ["Ga", 0.3764, 0.1242, 0.9653], ["O", 0.4557, 0.6087, 0.6067], ["O", 0.5975, 0.9624, 0.1562], ["O", 0.3394, 0.5384, 0.9992], ["O", 0.0618, 0.7521, 0.0291], ["Ga", 0.9893, 0.979, 0.257], ["O", 0.8526, 0.7072, 0.6545], ["O", 0.853, 0.4659, 0.5167], ["Ga", 0.9011, 0.8008, 0.0323], ["Ga", 0.347, 0.6371, 0.1345], ["O", 0.6621, 0.3207, 0.8093], ["O", 0.1227, 0.8997, 0.2842], ["O", 0.0528, 0.664, 0.2949], ["O", 0.1051, 0.7102, 0.7871], ["Ga", 0.4406, 0.9975, 0.1703], ["Ga", 0.0094, 0.7236, 0.6521], ["O", 0.318, 0.0415, 0.2591], ["O", 0.5811, 0.3376, 0.1311], ["O", 0.7501, 0.4482, 0.0059], ["O", 0.7841, 0.2301, 0.5989], ["O", 0.2383, 0.0137, 0.6329], ["Ga", 0.3334, 0.1642, 0.3528], ["O", 0.0405, 0.8891, 0.656], ["O", 0.1362, 0.3285, 0.0951], ["Ga", 0.9838, 0.3191, 0.0638], ["O", 0.8206, 0.926, 0.5489], ["Ga", 0.3355, 0.5272, 0.3594], ["O", 0.6153, 0.3254, 0.4893], ["O", 0.8381, 0.649, 0.0187], ["Ga", 0.7287, 0.3684, 0.1366], ["O", 0.4693, 0.1462, 0.1009], ["O", 0.124, 0.147, 0.7471], ["O", 0.3572, 0.3339, 0.1128], ["Ga", 0.118, 0.235, 0.8811], ["O", 0.3984, 0.0606, 0.8152], ["Ga", 0.3864, 0.8528, 0.9392], ["O", 0.8588, 0.2812, 0.1549], ["O", 0.722, 0.4715, 0.2587], ["Ga", 0.3338, 0.4048, 0.9094], ["O", 0.6355, 0.5581, 0.4296], ["O", 0.7315, 0.0644, 0.9484], ["Ga", 0.6813, 0.4747, 0.8359], ["O", 0.535, 0.9031, 0.9029], ["O", 0.1882, 0.3753, 0.8422], ["O", 0.288, 0.7775, 0.6274], ["O", 0.2465, 0.5354, 0.6861], ["O", 0.6102, 0.6024, 0.9136], ["O", 0.9899, 0.3055, 0.3705], ["O", 0.2885, 0.9093, 0.4523], ["O", 0.9774, 0.2407, 0.931], ["Ga", 0.1098, 0.212, 0.3406], ["Ga", 0.0913, 0.7662, 0.1895], ["O", 0.0057, 0.5456, 0.672], ["Ga", 0.9996, 0.41, 0.4908], ["Ga", 0.4468, 0.7688, 0.6467], ["O", 0.4214, 0.2716, 0.9031], ["Ga", 0.4646, 0.2954, 0.4938], ["O", 0.2352, 0.2825, 0.2866], ["O", 0.1021, 0.5106, 0.4509], ["O", 0.4389, 0.322, 0.6521], ["Ga", 0.6823, 0.6897, 0.0266], ["O", 0.2594, 0.6532, 0.4065], ["O", 0.687, 0.8433, 0.3709], ["Si", 0.1229, 0.6383, 0.4108], ["Ga", 0.7526, 0.9742, 0.411], ["Ga", 0.7425, 0.8246, 0.6353], ["O", 0.0825, 0.3313, 0.6063], ["O", 0.204, 0.1657, 0.4559], ["Ga", 0.451, 0.6122, 0.9102], ["O", 0.7719, 0.2708, 0.3757], ["O", 0.6349, 0.6929, 0.1767]]}, "run_times": ["r²SCAN and HSE06 on the channel's crystal in our DFT code (8 atoms): 26 s on 16 vCPUs (Intel Xeon).", "melt, quench and vibrations of the glass with PET-MAD, 6 runs (125 atoms): 2,671 to 3,158 s each on 4 vCPUs (AMD EPYC).", "r²SCAN relaxation of the glass in our DFT code, 6 runs (125 atoms): 157 to 601 s each on 16 vCPUs (AMD EPYC, Intel Xeon).", "levels of the glass in our DFT code, once with HSE06 and twice with dielectric-dependent PBE0, 6 runs (125 atoms): 372 to 672 s each on 16 vCPUs (AMD EPYC).", "melt and quench of the insulator on the channel with PET-MAD, 10 runs (239 atoms): 637 to 1,332 s each on 16 vCPUs (AMD EPYC, Intel Xeon).", "r²SCAN relaxation of the stack in our DFT code, 10 runs (239 atoms): 122 to 452 s each on 16 vCPUs (AMD EPYC, Intel Xeon)."]}